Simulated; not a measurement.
{"formula": "CdZnSe2", "space_group": "I-42d", "property": "point defect", "of": {"defect": "Eu on Cd's site"}, "method": {"name": "r²SCAN+rVV10 supercell at one k-point, searched from several starting structures in PBEsol, corrected for its size, and set against HSE06's band edges", "program": "VASP 6.6.1, with our DFT code for the band edges and the permittivity, and pydefect 0.10.1 for the correction", "known_error": "Levels of a 4f shell weren't checked against measurement, but in r²SCAN Eu's lay 1.1 and 2.9 eV nearer the valence band, in two crystals, than an empirical model of spectra puts them; formation energies were 0.5 eV off for Schottky and Frenkel pairs, nearly all in halides, and a like calculation of neutral oxygen vacancies was 0.8 eV off."}, "notes": ["Charges from +1 to −1 were calculated, in a supercell of 48 atoms whose images lie 11.0 Å apart. There, at one mean-value k-point, away from Γ, VASP relaxed ten defect structures with PBEsol, and then, with r²SCAN+rVV10, the best at each charge that the defect held. A relaxation stops, often at its first step in the second functional, once it is predicted to gain under 4 meV more in the first or 8 meV in the second, and that gain is counted. One that runs out of steps may have up to 50 meV left. The size correction (after Kumagai and Oba) uses a static permittivity of 9.7.", "Where Eu has a partly filled d or f shell, its levels are less sure, since r²SCAN misplaces such a shell. Spin–orbit coupling is left out, though it is strong in the f shell of Eu.", "Each charge's spin was set by Hund's rule. Only the nearest neighbours are listed, so longer bonds may be left out.", "The remaining notes are on the crystal's structure and ground state.", "The gap in r²SCAN+rVV10 is typically 20 to 30% too narrow, by our tests."], "caution": "Some of these results are doubtful; see the notes after them.", "values": {"host_band_gap_eV": 1.9, "stable_charges": [1, 0], "transition_levels": [{"charges": "+1/0", "above_valence_band_eV": 0.62, "below_conduction_band_eV": 1.28}], "formation_energy_with_fermi_level_at_valence_band_top_eV": {"+1": 0.66, "0": 1.28}, "formation_energy_with_fermi_level_in_mid_gap_eV": 1.28, "growth_for_these_energies": {"favours_the_defect": "most", "chemical_potentials_from_elements_at_0_K_eV": {"Eu": -3.25, "Cd": 0.0}, "in_equilibrium_with": ["solid CdSe from the Materials Project", "solid EuSe from the Materials Project"]}, "unpaired_electrons": {"+1": 6, "0": 7}, "capture_of_a_carrier": {"charge_before": 1, "captures": "electron", "zero_phonon_line_eV": 1.28, "relaxation_energy_eV": 0.13, "mean_phonon_energy_meV": null, "huang_rhys_factor": null, "classical_barrier_to_nonradiative_capture_eV": null, "emission_peak_if_radiative_eV": 1.15, "emission_width_at_300_K_eV": 0.19}}, "structure": {"cell": {"a": 5.895, "c": 11.604}, "sites": [["Cd", "4a", 0, 0, 0], ["Zn", "4b", 0, 0, 0.5], ["Se", "8d", 0.278, 0.25, 0.125]], "relaxed_in": "r²SCAN+rVV10", "starting_structure": "a calculated one from the Alexandria database"}, "ground_state": {"method": "r²SCAN+rVV10", "program": "our DFT code", "energy_above_hull_meV_per_atom": 4, "magnetic_order": "none"}, "notes_on_the_results": {"notes": ["Aligned by the mean electrostatic potential, HSE06's valence-band top lies 0.30 eV below r²SCAN+rVV10's, and its conduction-band bottom 0.25 eV above r²SCAN+rVV10's, whose gap is 1.35 eV with the supercell's settings. Unless it is said below, a deep level stays put while those edges move, so its depth changes by that edge's shift.", "At a charge of +1, with six unpaired electrons and 94% of the atoms' spin on one Eu, it has 4 Se at 2.80 Å, where Cd had 4 Se at 2.64 Å. At a charge of 0, with seven unpaired electrons and 99% of the atoms' spin on one Eu, it has 4 Se at 2.87 Å, where Cd had 4 Se at 2.64 Å.", "These energies put the crystal 4 meV per atom above its competing phases of other formulas, which is within the functional's error, so it is taken as level with them, which narrows the chemical potentials' range or fixes them.", "At a charge of +1 the defect can capture an electron from the conduction-band bottom, which frees 1.28 eV. The atoms then move, by 1.3 amu^½ Å in mass-weighted distance, and give 0.13 eV to phonons, so the emission peaks at 1.15 eV. Of that relaxation, 0.08 eV is the correction for the cell's size, mostly for the ions' polarisation beyond it. The motion and its forces are only those within the cell. They relax too little within the cell for the phonons' energy to be told from noise, but by a classical estimate the band is 0.19 eV wide at half its height at 300 K. As it came, that energy is 22 meV, for a Huang–Rhys factor of 5.9, which is only for information. The two states' parabolas cross 2.5 eV up, which is the classical barrier to capture without light. Any error in HSE06's gap passes into these energies. This isn't the light of a transition within Eu's own d or f shells, which wasn't calculated. With so little relaxation the barrier can't be told from noise either. In our tests in GaN, this method's emission peaks were 0.15 to 0.9 eV too low."]}, "run_times": {"this_property": ["Our DFT code, r²SCAN single point, 2 runs (8 atoms): 6 s (75 k-points) and 8 s (200 k-points) on 4 vCPUs (AMD EPYC).", "Our DFT code, r²SCAN single point with band energies, 3 runs (8 atoms): from 6 s (75 k-points, bands at 3 k-points) to 10 s (5×5×5 k-mesh, bands at 4 k-points) on 4 vCPUs (AMD EPYC), summing to 26 s.", "Our DFT code, HSE06 single point (8 atoms, 75 k-points): 26 s on 16 vCPUs (AMD EPYC).", "Our DFT code, r²SCAN DFPT Γ-point phonons, permittivity and Born charges with their ground state (8 atoms, 147 k-points, further k-points of its own for the field's response): 54 s on 16 vCPUs (AMD EPYC).", "pydefect, finite-size charge corrections, 10 runs: 2 s each on 4 vCPUs (AMD EPYC), summing to 20 s.", "Its runs, timed or not, include those on the perfect crystal, and any on an element, but not those behind its hull of competing phases."]}}